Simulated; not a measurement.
{"fragment": "Ti(N(CH3)2)2Cl2", "formula": "TiC4H12N2Cl2", "covered_by": "C*, 12 in the cell, or 8.6 a nm²", "face": "Al₃Ti(110)", "about": "Part of a network of reactions for the thermal atomic layer deposition of Al3Ti on itself. The slab was cut from the crystal at rev-vdW-DF2's lattice (a = 3.833, c = 8.610 Å), and is 8.1 Å thick, with its lowest 57% of atoms held and Al outermost. In rev-vdW-DF2 it had the lowest surface energy of 23 endings of 9 low-index faces that aren't polar, each in its smallest cell, at chemical potentials midway between those of the film's equilibria with its two neighbouring solids. In rev-vdW-DF2's tests of this slab with Cl, CO and an adatom, a finer k-mesh than the energies' moved an energy of adsorption by up to 0.03 eV (1.9%), a wider cell (where the site was the same) by 0.007 eV (0.5%), and more held layers by 0.07 eV (4.5%), where the percentages are of those energies' mean size.", "method": "Plane-wave PAW DFT in our DFT code. rev-vdW-DF2 made the structures and vibrations, from starts that learned potentials proposed, and r²SCAN+rVV10, optB88-vdW and RPBE are single points on those structures. optB88-vdW is close kin to rev-vdW-DF2, so their agreement shows little. RPBE has no dispersion, so it binds large fragments too weakly, to the slab and to each other. A star marks what is adsorbed. Energies are electronic, with no zero-point energy unless they say so. PET-MAD ran with D3 dispersion. The slab is Al66Ti18, with its lowest 48 atoms held, in a cell of 1.40 nm² by 27.5 Å, with a dipole correction. Its k-mesh is 2×2 shifted for structures and 3×3 shifted for energies, which are extrapolated from a Gaussian smearing of 0.2 eV. Each energy had a search for lower electronic states. rev-vdW-DF2's also tested for a magnet, and the other methods have spin only where it found one. In a bond or a structure the slab's atoms are marked (s) and the layer's (l), and z is from the slab's highest atom under the layer alone. Atoms count as bonded within 1.22 times the sum of their covalent radii plus 0.1 Å, and hollows of different stacking aren't told apart. Wavenumbers are with the slab held still, so by the reduced mass the stretch of a bond to one of its atoms is too low, by up to about half where that atom is much the lighter. The layer is held still too, so the stretch of a heavy atom's bond to one of its light atoms can be several times too low. The layer's copies are spectators, and whatever the equation names is added to them. Every structure has that same count, which stay whole on the slab but are arranged anew, and its energy is taken against the layer alone, as its own search arranged it, which needn't be the lowest way. What is added can squeeze the spectators into the rest of a small cell, which can cost more than on a wide face at this coverage. Only a metal atom that is added, bare or in a complex, may bond to spectators, and not if one of its ligands is their like. Any other bond to one counts as another species, and so as another step. Whether such a layer would form, or last at a process's temperature, isn't tested here.", "the_layer_alone_in_rev-vdW-DF2": {"copies_by_their_bonds": {"C to 4 Al and 1 Ti": 6, "C to 4 Al and 2 Ti": 3, "C to 3 Al and 1 Ti": 2, "C to 3 Al and 2 Ti": 1}, "copies_under_a_slab_atom": 6, "it_rebuilds_the_face": "It moves atoms of the slab by up to about 1.6 Å."}, "known_errors": ["Against 9 binding energies of H, O and small molecules on Ru, Rh and Ir, derived from measurements, the mean absolute error was 0.33 eV (29% of the mean size) in rev-vdW-DF2, 0.49 (43%) in r²SCAN+rVV10, 0.33 (29%) in optB88-vdW and 0.29 (25%) in RPBE. In rev-vdW-DF2, all of them were too strong. RPBE's error is mostly that of NH₃ and two alkanes, which it binds too weakly or not at all. In rev-vdW-DF2, 7 differences between them of over 0.2 eV (0.61 on average) were 25% off, and 100% had the right sign. So rev-vdW-DF2 missed our pass mark (0.2 eV and 25%, with differences under 50% off and 85% right in sign). Trends between faces are barely tested. No measured case had a halogen, a precursor or a large ligand, or was on Mo or a compound.", "In all 26 whole reactions that were checked against tabulated enthalpies (of metal halides, carbonyls and RuO₄), all four methods put the way from the gaseous precursor to the film too far uphill, by a mean 1.6 to 1.9 eV a molecule (47% to 57% of the mean size). Their spread doesn't show this error, and how it's shared among the steps is unknown.", "That check is of clean faces. Among spectators only two values were checked, water's binding among O on Ru and CO's barrier to burning among O on Rh (with 0.44 of a layer, against the measured 0.5), and the mean absolute error was 0.18 eV (20% of the mean size) in rev-vdW-DF2, 0.33 (37%) in r²SCAN+rVV10, 0.18 (21%) in optB88-vdW and 0.27 (30%) in RPBE. These are too few for a pass.", "A lower arrangement may exist. A fragment that is no step's reactant has seldom had such a start.", "Of 161 random states and tops on covered faces, a search twice as long from another seed found one lower by over 0.1 eV for 29 (18%), by 1.12 eV at most, and only a higher one for 25. It found one for 1 of the 2 that had none.", "In 14 random cases with no spin in the narrower cells, VASP's r²SCAN+rVV10 gave the saddles' heights over their two ends within 0.008 eV of this program's on average (1.0% of their mean size), and 0.04 eV at worst."], "search": "The learned potential PET-MAD relaxed 112 starts, and then 64 changes to the lowest. The starts brought the free molecule down onto the layer or into a hole in it, or took its poses from the clean face, so a lower form may lie behind a barrier. Some were set aside, as two spectators came within bonding distance (26 starts); it broke up (15 starts); one of the slab's atoms left its site (7 starts). Another learned potential relaxed the lowest again. DFT relaxed 5 of the proposed structures.", "reaction": "Ti(N(CH3)2)2Cl2(g) → Ti(N(CH3)2)2Cl2*", "its_energy_eV": {"covered": {"rev-vdW-DF2": -3.55, "r²SCAN+rVV10": -4.04, "optB88-vdW": -3.72, "RPBE": -1.53, "range": "2.51 eV, 78% of their mean size (0.49 eV without RPBE)", "signs": "agree"}, "clean": {"rev-vdW-DF2": -2.17, "r²SCAN+rVV10": -2.3, "optB88-vdW": -2.23, "RPBE": -0.17}}, "rise_from_the_clean_face_eV": {"rev-vdW-DF2": -1.38, "r²SCAN+rVV10": -1.74, "optB88-vdW": -1.48, "RPBE": -1.36, "range": "0.38 eV, 26% of their mean size (0.36 eV without RPBE)", "signs": "agree"}, "entrance": "PET-MAD pressed the molecule through the layer onto the slab and lifted it off in several ways, and DFT relaxed only the highest point of the lowest one or two, with the height of its centre held and springs that keep its bonds from stretching far, which can raise it. A point whose layer then moved by over 0.8 Å is passed over, so the easiest way in may be lower. It lay 2.4 Å from the slab, and at -0.67 eV against the free molecule in rev-vdW-DF2. So no clear barrier over the gas was seen, but the potential may hide one further in. The layer moved by up to 0.4 Å in that relaxation, so a point further in may lie higher.", "in_rev-vdW-DF2": {"bonded": "Ti to 3 Al; N to 1 Al (×2); Cl to 1 Al; Ti to a spectator's C", "bonded_on_the_clean_face": "Ti to 4 Al and 1 Ti; N to 1 Al (×2); Cl to 1 Al (×2)", "bonds_to_the_slab_Å": {"Ti1–Al(s)": [2.88, 2.96, 3.01], "N6–Al(s)": [1.92], "N15–Al(s)": [1.97], "Cl21–Al(s)": [2.28]}, "own_bonds_Å": {"Ti1–N6": 2.15, "C2–N6": 1.48, "N6–C7": 1.48, "Ti1–N15": 2.09, "C11–N15": 1.48, "N15–C16": 1.48, "Ti1–Cl20": 2.33, "Ti1–Cl21": 2.5}, "bader_charge_e": "not given, as its basins were doubtful", "work_function_eV": {"the_layer_alone": 4.15, "with_it": 4.21}, "moment_of_the_cell_μB": 0.45, "to_the_nearest_spectators_Å": ["Ti1–C(l) 2.08", "H12–C(l) 2.93", "H5–C(l) 3.11"], "structure_Å": "Ti1 0.00 0.00 1.17; C2 -1.72 2.53 1.84; H3 -1.62 2.31 2.92; H4 -2.62 2.03 1.46; H5 -1.87 3.62 1.71; N6 -0.52 2.08 1.11; C7 0.67 2.80 1.62; H8 0.70 3.84 1.26; H9 0.67 2.79 2.72; H10 1.60 2.30 1.29; C11 -2.66 -1.02 1.52; H12 -2.91 -0.17 0.86; H13 -2.66 -0.68 2.57; H14 -3.46 -1.77 1.40; N15 -1.35 -1.60 1.15; C16 -1.07 -2.75 2.02; H17 -0.14 -3.25 1.73; H18 -1.90 -3.49 1.94; H19 -0.99 -2.44 3.08; Cl20 0.05 0.13 3.50; Cl21 2.00 -1.49 1.25; Al(s) 1.44 -1.46 -0.96; Al(s) -1.21 -1.94 -0.78; Al(s) -0.58 2.01 -0.82; C(l) -0.03 -0.03 -0.91; C(l) -5.11 -0.10 -1.06; C(l) -2.43 4.82 -1.09"}, "doubts": ["Some of these results are doubtful; see the notes after them."], "notes_on_the_results": {"doubts": ["Ti(N(CH3)2)2Cl2*, with the layer, moves an atom of the slab by about 1.52 Å, so it doesn't simply lie on the face as that was cut.", "On PET-MAD 25 of 112 starts of Ti(N(CH3)2)2Cl2* broke up, so it may split where it reaches the slab, as most of those starts put it in a ready hole in the layer. Its state is only the lowest that stayed whole."]}, "run_times": ["a search for a fragment's layers with the learned potential PET-MAD (108 atoms): 3,898 s on 16 vCPUs (AMD EPYC).", "anneals by molecular dynamics, and relaxations with a learned potential, and not DFT (96 atoms): 71 s on one shared H100.", "relaxations with a learned potential, and not DFT, 2 runs (96 to 117 atoms): 2 s each on one shared H100.", "rev-vdW-DF2 relaxation of a slab in our DFT code, 10 runs (96 to 117 atoms): 70 to 384 s each on 16 vCPUs (AMD EPYC, Intel Xeon).", "rev-vdW-DF2 single point on a slab in our DFT code, with a search for lower electronic states, 8 runs (96 to 117 atoms): 42 to 466 s each on 16 vCPUs (AMD EPYC, Intel Xeon).", "a search for a fragment's poses with the learned potential PET-MAD (105 atoms): 1,803 s on 16 vCPUs (Intel Xeon).", "a search for a fragment's poses among spectators with the learned potential PET-MAD (117 atoms): 1,959 s on 16 vCPUs (Intel Xeon).", "r²SCAN+rVV10 single point on a slab in our DFT code, with a search for lower electronic states, 3 runs (96 atoms): 98 to 165 s each on 16 vCPUs (AMD EPYC, Intel Xeon).", "optB88-vdW single point on a slab in our DFT code, with a search for lower electronic states, 3 runs (96 atoms): 40 to 47 s each on 16 vCPUs (AMD EPYC).", "RPBE single point on a slab in our DFT code, with a search for lower electronic states, 3 runs (96 atoms): 26 to 128 s each on 16 vCPUs (AMD EPYC, Intel Xeon).", "rev-vdW-DF2 single point on a slab in our DFT code, with a search for lower electronic states (117 atoms): 152 s on 32 vCPUs (AMD EPYC).", "rev-vdW-DF2 force constants of an adsorbate by finite differences in our DFT code, 4 runs (117 atoms): 627 to 2,302 s each on 16 vCPUs (AMD EPYC, Intel Xeon).", "r²SCAN+rVV10 single point on a slab in our DFT code, with a search for lower electronic states, 2 runs (117 atoms): 242 to 1,080 s each on 32 vCPUs (AMD EPYC).", "optB88-vdW single point on a slab in our DFT code, with a search for lower electronic states, 2 runs (117 atoms): 217 to 305 s each on 32 vCPUs (AMD EPYC, Intel Xeon).", "RPBE single point on a slab in our DFT code, with a search for lower electronic states, 2 runs (117 atoms): 108 to 121 s each on 32 vCPUs (AMD EPYC).", "rev-vdW-DF2 relaxation with a molecule's height held in our DFT code, with the learned potential PET-MAD choosing the steps, 2 runs (117 atoms): 342 to 729 s each on 16 vCPUs (AMD EPYC, Intel Xeon)."]}